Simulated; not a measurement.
{"material": "amorphous Al₅₀Ca₅₀ oxide", "family": "silicate glasses and oxynitrides", "design": {"base": "Al", "second": "Ca", "second_percent": 50, "third": null, "third_percent": 0, "fourth": null, "fourth_percent": 0, "nitrogen": 0}, "nominal_atomic_percent": {"Al": 22.22, "Ca": 22.22, "O": 55.56}, "method": "The learned potential PET-MAD-S 1.6 cooled 6 melts of about 99 atoms (starting temperature 3400 to 3800 K) at 74 to 83 K/ps, with its pressure corrected to DFT's, to 45% of their starting temperature, and then to 300 K in a few ps. r²SCAN+rVV10 then relaxed each glass's atoms and volume at 0 K. Springs kept the hot anions from pairing. So fast a quench leaves more disorder than a real glass has, and the composition may really crystallise or unmix. VASP then calculated the cells in r²SCAN+rVV10 at one k-point, without spin. A cell counts as relaxed if no force is over 0.15 eV/Å. A learned potential proposes how the ions follow a strain or a field, and directions in which it slides are pinned. That can leave one cell's modulus a fifth too high. The moduli are Voigt's averages, an upper bound. Neighbours are counted within 1.32 times the cation's usual distance to its three nearest anions, and their means are over the cations. The mean bond length averages each kind of bond's median. The formation energy is from the elements' crystals and molecules, whose runs had their own cutoff and k-meshes, with no correction. The electrons' responses are plain r²SCAN's. The spectrum is of independent electrons on a finer mesh, with the empty bands raised by HSE06's shift. Tauc's line is fitted where α is 30,000 to 200,000 per cm, and no gap is given where it ends well below the cells' lowest transitions. The index is at 633 nm, from ε∞ in a finite field, with that spectrum's dispersion.", "check_against_measurements": {"summary": "Against measurements on dense films and bulk glasses of oxides and oxynitrides, this method's mean error, and its root-mean-square error in a change, were: density 1% low and 5% (45 cases); Young's modulus 18% low and 21% (29 cases); index 1% high and 3% (34 cases); dielectric constant κ 3% low and 37% (76 cases); Tauc gap 13% low and 23% (31 cases, and 1 with no value). Over amorphous materials of all sorts, they were 1% high and 2% for 50 bond lengths, and 1% high and 13% for 53 coordination numbers. No formation energy or thermal conductivity was compared.", "properties": {"density": {"bar": "met", "least_change_taken_as_resolved": "12%"}, "Young's modulus": {"bar": "missed, with an error in a change of 21% (23% among films), against a bar of 11% and 64% for predicting no change", "least_change_taken_as_resolved": "26%"}, "refractive index": {"bar": "missed, with an error in a change of 4.1% among films, against a bar of 3.5% and 19% for predicting no change", "least_change_taken_as_resolved": "7%"}, "dielectric constant κ": {"bar": "missed, with an error in a change of 37% (45% among films), against a bar of 15% and 90% for predicting no change", "least_change_taken_as_resolved": "45%"}, "Tauc gap": {"bar": "missed, with an error in a change of 23%, against a bar of 9% and 39% for predicting no change", "least_change_taken_as_resolved": "26%"}, "mean bond length": {"bar": "missed, with an error in a change of 2.7% among films, against a bar of 2% and 22% for predicting no change", "least_change_taken_as_resolved": "4%"}, "mean coordination number": {"bar": "missed, with an error in a change of 13% (15% among films), against a bar of 10% and 69% for predicting no change", "least_change_taken_as_resolved": "17%"}}}, "density_g_per_cm3": {"mean": 2.982, "standard_error": 0.02, "cells": 6}, "youngs_modulus_gpa": {"mean": 89.987, "standard_error": 2.09, "cells": 6}, "refractive_index": {"mean": 1.719, "standard_error": 0.006, "cells": 4}, "static_dielectric_constant": {"mean": 10.746, "standard_error": 0.077, "cells": 4}, "tauc_gap_ev": {"mean": 5.294, "standard_error": 0.103, "cells": 4}, "mean_coordination": {"mean": 5.015, "standard_error": 0.045, "cells": 6}, "mean_bond_length_angstrom": {"mean": 2.128, "standard_error": 0.004, "cells": 6}, "formation_energy_ev_per_atom": {"mean": -3.268, "standard_error": 0.004, "cells": 6}, "reuss_lower_bound_on_youngs_modulus_gpa": 78.463, "neighbours": {"Al": {"O": {"number": 4.121, "median_distance_angstrom": 1.768}}, "Ca": {"O": {"number": 5.909, "median_distance_angstrom": 2.38}}, "O": {"Al": {"number": 1.648, "median_distance_angstrom": 1.768}, "Ca": {"number": 2.364, "median_distance_angstrom": 2.38}}}, "spectrum": {"note": "Near and below the gap it includes the defect states that so fast a quench leaves.", "photon_energy_ev": [4.3, 4.8, 5.3, 5.8, 6.3, 6.8, 7.3, 7.8, 8.3], "epsilon_2": [0.0, 0.005, 0.04, 0.115, 0.278, 0.541, 0.937, 1.508, 2.075]}, "notes_on_the_results": {"remarks": ["HSE06's highest filled and lowest empty levels at Γ, which may be a defect's, lie 5.13, 4.96, 5.12, 4.67 eV apart in the cells. It puts the six levels on each side of the gap 1.13 eV further apart, on average, than r²SCAN does.", "Tauc's line is fitted to the cells' mean r²SCAN spectrum of independent electrons, raised by that much, where α is 30,000 to 200,000 cm⁻¹. α first reaches 10,000 cm⁻¹ at 5.60 eV and 100,000 cm⁻¹ at 6.90 eV.", "The cells' own indices are 1.723, 1.727, 1.725, 1.701, and those cells' mean density is 2.979 g/cm³."]}, "run_times": ["melt and quench on the learned potential PET-MAD-S 1.6 (with VASP's single points, to correct its pressure), 6 runs (99 atoms): 4,190 to 4,782 s each on 4 vCPUs (AMD EPYC, Intel Xeon).", "r²SCAN+rVV10 relaxation in VASP, 6 runs (99 atoms): 331 to 634 s each on 16 vCPUs (AMD EPYC, Intel Xeon).", "r²SCAN response to a field in VASP, 4 runs (99 atoms): 925 to 1,681 s each on 16 vCPUs (AMD EPYC, Intel Xeon).", "r²SCAN+rVV10 force constants in VASP, 4 runs (99 atoms): 485 to 821 s each on 16 vCPUs (AMD EPYC, Intel Xeon).", "r²SCAN+rVV10 elastic constants in VASP, 6 runs (99 atoms): 1,034 to 1,392 s each on 16 vCPUs (AMD EPYC, Intel Xeon).", "HSE06 levels in VASP, 4 runs (99 atoms): 122 to 273 s each on 16 vCPUs (AMD EPYC, Intel Xeon).", "r²SCAN optical spectrum in VASP, 4 runs (99 atoms): 577 to 726 s each on 16 vCPUs (AMD EPYC, Intel Xeon)."]}